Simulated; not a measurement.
{"formula": "CrFeNi2", "space_group": "P4/mmm", "property": "orbital make-up of the electronic states", "method": {"name": "r²SCAN, with Löwdin's projections of the states", "program": "our DFT code", "known_error": "In our tests on 61 crystals, our DFT code and VASP agreed within 0.05 eV on a centre and 1 point on a share nine times in ten, but another choice of orbitals often changes a share by 10 to 60% of itself, and typically moves a centre by 0.1 eV, or by 0.3 for an early metal's d and 0.7 for a metal's p."}, "notes": ["Our DFT code projects the states on free atoms' orbitals, made orthogonal by Löwdin's method, and our own script averages over energy, so counts and shares are approximate.", "A shell's centre is the mean energy of the middle 80% of its filled states, over all its element's atoms, and its marks are the means around their 10% and 90% points. Its count includes its share of the bonds, so a formally empty shell has one too.", "Energies are from the Fermi level, and states are counted down to −12 eV, or −17 for Cr 3d. A shell may have gaps between its marks, so its centre is a mean and needn't be a level. Weight in a distant band can pull a mark far out, and the centre too.", "Densities of states are of both spins, and are converged to about 5%, except beside narrow peaks and in dips. Those at the Fermi level are averaged over about 0.1 eV, so beside a steep edge they take in its tail.", "The rest of the states lies in shells that aren't named, such as most elements' outer s, or in no orbital, as between the atoms. Most metals' empty p shells aren't projected on, so their neighbours' counts and shares take in part of that weight.", "The remaining notes are on the crystal's structure and ground state.", "r²SCAN puts the magnetic metals Cr, Fe and Co too low in energy beside many of their compounds, so one that has been made can seem unstable, most of all where that element is among its competing phases.", "r²SCAN can give a metal moments that are too large, or that the real one lacks, and can choose the wrong order."], "structure": {"cell": {"a": 3.591, "c": 3.542}, "sites": [["Cr", "1a", 0, 0, 0], ["Fe", "1c", 0.5, 0.5, 0], ["Ni", "2e", 0, 0.5, 0.5]], "relaxed_in": "r²SCAN", "starting_structure": "a calculated one from the Alexandria database"}, "values": {"filled_shells": {"Cr 3d": {"electrons_per_atom": 5.1, "centre_eV": -2.77, "lower_mark_eV": -4.9, "upper_mark_eV": -0.9}, "Fe 3d": {"electrons_per_atom": 6.6, "centre_eV": -3.73, "lower_mark_eV": -5.2, "upper_mark_eV": -1.4}, "Ni 3d": {"electrons_per_atom": 8.9, "centre_eV": -2.38, "lower_mark_eV": -4.2, "upper_mark_eV": -1.0}}, "states_at_the_fermi_level_per_eV_per_atom": 0.48, "mean_states_per_eV_per_atom_in_ranges_from_the_fermi_level": {"−1.5 to 0 eV": 1.05, "−0.3 to 0 eV": 0.45, "0 to 0.3 eV": 0.72, "0 to 1.5 eV": 1.24}, "shares_at_the_fermi_level_percent": {"Fe 3d": 46, "Ni 3d": 30, "Cr 3d": 15, "the rest": 9}, "states_at_the_fermi_level_per_eV_per_atom_of_its_element": {"Cr 3d": 0.29, "Fe 3d": 0.89, "Ni 3d": 0.29}}, "ground_state": {"method": "r²SCAN", "program": "our DFT code", "energy_above_hull_meV_per_atom": 83, "magnetic_order": "ferrimagnetic"}, "notes_on_the_results": {"notes": ["Within 1.5 eV of the Fermi level the density of states, per eV and atom and averaged over about 0.1 eV, is highest (1.93) at −1.35 eV. Within 1.5 eV of the Fermi level it is lowest (0.38) at −0.10 eV."]}, "run_times": {"this_property": ["Our DFT code, r²SCAN single point with density of states (4 atoms, 10×10×10 k-mesh, 6,156-point k-mesh for the density of states, spin-polarised): 60 s on 4 vCPUs (AMD EPYC)."]}}